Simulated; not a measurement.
{"formula": "C16H8Br4I3S12", "space_group": "P-1", "property": "Bader charges", "method": {"name": "r²SCAN+rVV10, with Bader's analysis of the density", "program": "our DFT code", "known_error": "In our tests on over 100 crystals, our DFT code's and VASP's mean charges of an element differed by 0.01 e in the median, and by about 0.3 e at most, in perchlorates, where our DFT code's match a calculation with all the electrons."}, "notes": ["Sites are numbered by element in the order of the structure's list, and are given only where an element's atoms differ by 0.05 e or more.", "A Bader charge is not an oxidation state: in a salt it's usually smaller, and in an alloy it also counts how the atoms share the space.", "Our own script averages the atoms' charges, and gives any maximum of the density on a bond between two like atoms of a non-metal or metalloid to those atoms.", "Electrons between the atoms, as in an electride, count as an atom's unless the density has a maximum there.", "The values leave out spin–orbit coupling."], "values": {"mean_charges_e": {"C": -0.22, "H": 0.09, "S": 0.27, "I": -0.22, "Br": 0.06}, "charges_of_unlike_sites_e": {"C1": -0.09, "C2": -0.32, "C3": -0.1, "C4": -0.18, "C5": -0.3, "C6": -0.31, "C7": -0.17, "C8": -0.3, "S1": 0.29, "S2": 0.19, "S3": 0.32, "S4": 0.21, "S5": 0.33, "S6": 0.3, "I1": -0.01, "I2": -0.33}, "mean_basin_volumes_Å3": {"C": 9.7, "H": 6.0, "S": 24.1, "I": 45.9, "Br": 31.7}}, "structure": {"cell": {"a": 6.713, "b": 7.363, "c": 16.051, "alpha": 95.29, "beta": 99.5, "gamma": 102.72}, "sites": [["C", "2i", 0.0815, 0.4999, 0.121], ["C", "2i", 0.0867, 0.5522, 0.3079], ["C", "2i", 0.1176, 0.6063, 0.8562], ["C", "2i", 0.267, 0.0958, 0.3388], ["C", "2i", 0.2727, 0.5454, 0.2856], ["C", "2i", 0.3632, 0.6939, 0.4436], ["C", "2i", 0.451, 0.0908, 0.3171], ["C", "2i", 0.4631, 0.7716, 0.5244], ["H", "2i", 0.0922, 0.4436, 0.0569], ["H", "2i", 0.0918, 0.6505, 0.1239], ["H", "2i", 0.1229, 0.7555, 0.8579], ["H", "2i", 0.2526, 0.5895, 0.9005], ["S", "2i", 0.0945, 0.6498, 0.4121], ["S", "2i", 0.1617, 0.5166, 0.7535], ["S", "2i", 0.2672, 0.1819, 0.4435], ["S", "2i", 0.3127, 0.4623, 0.1864], ["S", "2i", 0.3285, 0.8311, 0.6028], ["S", "2i", 0.4949, 0.6361, 0.3644], ["I", "1a", 0, 0, 0], ["I", "2i", 0.3733, 0.2332, 0.9589], ["Br", "2i", 0.0089, 0.0093, 0.2668], ["Br", "2i", 0.4873, 0.9945, 0.2102]], "relaxed_in": "r²SCAN+rVV10", "starting_structure": "a measured one from the Crystallography Open Database"}, "ground_state": {"method": "r²SCAN+rVV10", "program": "our DFT code", "energy_above_hull_meV_per_atom": 249, "magnetic_order": "none"}, "notes_on_the_results": {"notes": ["The remaining notes are on the crystal's structure and ground state.", "The ground state's Fermi level lies about 0.2 eV below a gap of about 1.0 eV, with 1 hole between them for every 43 atoms."]}, "run_times": {"this_property": ["Our DFT code, r²SCAN+rVV10 single point with Bader charges (43 atoms, 140 k-points): 1.9 min on 16 vCPUs (Intel Xeon)."]}}